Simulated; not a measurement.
{"formula": "Bi10Mo3O24", "space_group": "C2", "property": "point defect", "of": {"defect": "Mo vacancy", "site_is_one_of": [["Mo", "2a", 0, 0.5169, 0], ["Mo", "4c", 0.1265, 0.9575, 0.9251]]}, "method": {"name": "HSE06 supercell at one k-point, with the atoms held where r²SCAN left them after a search in PBEsol, and corrected for its size", "program": "VASP 6.6.1, with our DFT code for the band gap and the permittivities, and pydefect 0.10.1 for the correction", "known_error": "This sort of defect wasn't checked systematically, but donors' levels deeper than 0.1 eV were 0.3 eV from measured ones on average, and anion vacancies' 0.5 eV."}, "notes": ["Charges from +4 to −6 were calculated, in a supercell of 74 atoms whose images lie 10.4 Å apart. There, at one mean-value k-point, away from Γ, VASP relaxed 91 defect structures with PBEsol, and then, with r²SCAN, the best at each charge that the defect held. A relaxation stops, often at its first step in the second functional, once it is predicted to gain under 4 meV more in the first or 8 meV in the second, and that gain is counted. One that runs out of steps may have up to 50 meV left. The size correction (after Kumagai and Oba) uses a static permittivity of 24 to 39 by axis.", "Each charge's spin was chosen at a k-point that splits degenerate levels, and in PBEsol unless another came close there, so a higher one may be the true one. Only the nearest neighbours are listed, so longer bonds may be left out.", "In such a compound of Bi and Mo, HSE06's gap may be too wide as well as too narrow, and the levels' depths err with it.", "The remaining notes are on the crystal's structure and ground state.", "With spin–orbit coupling a gap in r²SCAN is usually too narrow, so it needn't be nearer the real one than the gap without."], "caution": "Some of these results are doubtful; see the notes after them.", "values": {"host_band_gap_eV": 3.82, "stable_charges": [1, -1, -2, -3, -6], "further_charges_may_be_stable": true, "transition_levels": [{"charges": "+1/-1", "above_valence_band_eV": 1.37, "below_conduction_band_eV": 2.45}, {"charges": "-1/-2", "above_valence_band_eV": 1.53, "below_conduction_band_eV": 2.29}, {"charges": "-2/-3", "above_valence_band_eV": 2.09, "below_conduction_band_eV": 1.72}, {"charges": "-3/-6", "above_valence_band_eV": 2.21, "below_conduction_band_eV": 1.61}]}, "structure": {"cell": {"a": 23.734, "b": 5.658, "c": 8.729, "beta": 95.89}, "sites": [["Bi", "4c", 0.0367, 0.0003, 0.324], ["Bi", "4c", 0.0759, 0.5, 0.5907], ["Bi", "4c", 0.1483, 0.4789, 0.2475], ["Bi", "4c", 0.1929, 0.9182, 0.5458], ["Bi", "4c", 0.2397, 0.4764, 0.8126], ["Mo", "2a", 0, 0.5169, 0], ["Mo", "4c", 0.1265, 0.9575, 0.9251], ["O", "2b", 0, 0.2047, 0.5], ["O", "2b", 0, 0.7186, 0.5], ["O", "4c", 0.0102, 0.3472, 0.8353], ["O", "4c", 0.06, 0.6987, 0.0512], ["O", "4c", 0.0757, 0.892, 0.7666], ["O", "4c", 0.1029, 0.2669, 0.405], ["O", "4c", 0.1086, 0.1364, 0.0813], ["O", "4c", 0.1084, 0.7557, 0.4247], ["O", "4c", 0.171, 0.7153, 0.9892], ["O", "4c", 0.1757, 0.1386, 0.8372], ["O", "4c", 0.1757, 0.5725, 0.6438], ["O", "4c", 0.222, 0.7493, 0.3478], ["O", "4c", 0.2231, 0.2642, 0.313]], "relaxed_in": "r²SCAN", "starting_structure": "a calculated one from the Materials Project"}, "ground_state": {"method": "r²SCAN", "program": "our DFT code", "energy_above_hull_meV_per_atom": 0, "magnetic_order": "none"}, "notes_on_the_results": {"notes": ["From another starting structure this defect rearranged the whole cell, so a lower form exists, its energies are upper limits, and its levels may be wrong.", "VASP then ran HSE06 on nine of the defect's structures and on the perfect cell, with the atoms held. Those are the states that were stable in r²SCAN or might become so, and the hybrid hasn't tested any other charge. The valence-band top is the perfect cell's highest level, moved by r²SCAN's step from its k-point to the true top, and the gap of 3.8 eV is HSE06's by our DFT code. These values leave out spin–orbit coupling, which narrows the ground state's gap by 0.12 eV.", "As the Fermi level rises through the gap, the defect's charge goes from +1 to −1, then −2, then −3, then −6. (+1/−1) lies 1.37 eV above the valence-band top and 2.45 eV below the conduction-band bottom. It takes more than one electron at once, but there the charge 0 lies 0.04 eV higher, so near that a negative U isn't shown. (−1/−2) lies 1.53 eV above the valence-band top and 2.29 eV below the conduction-band bottom. (−2/−3) lies 2.09 eV above the valence-band top and 1.72 eV below the conduction-band bottom. (−3/−6) lies 2.21 eV above the valence-band top and 1.61 eV below the conduction-band bottom. It takes more than one electron at once (negative U), and there the charge −4 lies 0.01 eV higher and −5 lies 0.53 eV higher.", "Counting from the valence-band top, the study from r²SCAN's energies, in the same gap, has (+1/−1) at 1.44 eV; (−1/−2) at 1.53 eV; (−2/−3) at 1.92 eV; (−3/−6) at 2.09 eV.", "At a charge of −6, one O atom nearby moves 1.2 Å away from the site, and then has 3 Bi at 2.12 to 2.50 Å, while 3 other O atoms move 0.6 to 1.2 Å. At a charge of −3, with one unpaired electron and 93% of the atoms' spin on two O, one O atom nearby moves 3.3 Å, into the empty site, and then has 1 O at 1.35 Å. At a charge of −2, with two unpaired electrons and 94% of the atoms' spin on two O, one O atom nearby moves 1.9 Å, into the empty site, and then has 1 O at 1.23 Å. At a charge of −1, with one unpaired electron and 93% of the atoms' spin on three O, one O atom nearby moves 2.2 Å, into the empty site, and then has 2 O at 1.36 Å. At a charge of +1, with one unpaired electron and 81% of the atoms' spin on two O, one O atom nearby moves 2.4 Å, into the empty site, and then has 1 O at 1.26 Å, while one other O atom moves 1.5 Å, and 4 atoms have between them formed 2 O–O bonds of 1.26 to 1.30 Å.", "At a charge of −3, HSE06 leaves a force of 2.2 eV/Å, net of any in the perfect cell, on an atom, so that state might gain up to some tenths of an eV by relaxing.", "At a charge of +4, +2, −2 and −4 at least one starting structure didn't settle, or rearranged the whole cell, and is left out. It didn't settle on every site, so a lower one may have been missed. At a charge of −4 or above, the vacancy's holes can bond the anions around it in many ways. So further starting structures brought those anions together, or moved one towards the empty site. The most promising new structures, if any, were also relaxed in r²SCAN, and count where it finds them clearly lower. A still lower one isn't ruled out. At a charge of −6 the correction for the cell's size is 2.9 eV. It takes the charge as a point, and hasn't been tested here at so high a charge, so what rests on that state is less sure than usual.", "The study in r²SCAN has these doubts, which the hybrid hasn't tested. With the Fermi level at the valence-band top, Bi on Mo's site and a distant vacancy of Bi together cost 2.1 eV less, so there this vacancy may turn into such a pair.", "The remaining notes are on the crystal's structure and ground state.", "The ground state's band edges weren't searched for again with spin–orbit coupling, so its gap with that may be too wide.", "Without spin–orbit coupling, a wide gap in r²SCAN of an oxide of Bi is typically within about 10% of the measured edge of absorption."]}, "run_times": {"this_property": ["Our DFT code, r²SCAN single point (37 atoms, 25 k-points): 18 s on 16 vCPUs (AMD EPYC).", "Our DFT code, HSE06 single point with band energies (37 atoms, 15 k-points, bands at 4 k-points): 6.4 min on 16 vCPUs (AMD EPYC).", "Our DFT code, r²SCAN single point with band energies (37 atoms, 36 k-points, bands at 4 k-points): 24 s on 16 vCPUs (AMD EPYC).", "Our DFT code, r²SCAN DFPT Γ-point phonons, permittivity and Born charges with their ground state (37 atoms, 25 k-points, further k-points of its own for the field's response): 4.8 min on 16 vCPUs (AMD EPYC).", "Our DFT code, r²SCAN DFPT Γ-point phonons with their ground state (37 atoms, 80 k-points): 26 min on 16 vCPUs (AMD EPYC).", "pydefect, finite-size charge corrections, 113 runs: 2 to 6 s each on 4 vCPUs, summing to 4.7 min.", "Its runs, timed or not, include those on the perfect crystal, and the semilocal search for the defect's structures."]}}